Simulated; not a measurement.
{"formula": "La2MgRh4As3", "space_group": "P-4m2", "property": "optical response and colour of a metal", "method": {"name": "r²SCAN", "program": "dft", "known_error": "In our tests on 21 metals, its reflectance near 633 nm missed the measured one by 4 percentage points in the median, but by 19 to 28 in copper, TiN and AuAl₂, and in an earlier test by 38 in VN."}, "notes": ["The spectrum is that of independent particles, without local fields or spin–orbit coupling. The free electrons' damping isn't calculated, but taken as 0.1 eV. The transitions between bands are smeared by 0.1 eV, and their lifetimes, which would smooth peaks and dips, are left out.", "A reflectance is a flat surface's at normal incidence, and the colour is that of its mirror reflection in daylight. They and ε are means over polarisations. The film is free-standing and has that mean ε, and the sunlight is AM1.5G. The sphere is far smaller than the wavelength, and a value for a range is a mean over photon energy. The dip is the lowest clear local minimum from 390 to 750 nm, and its place is only rough.", "r²SCAN misplaces the f levels of La, so the transitions from or to them are unreliable.", "The lowest plasmon is taken as the first energy at which ε₁ rises through zero with an ε₂ under 2, or under 5 if that zero is sharp. The strongest peak of energy loss can lie far higher. Over 8 eV ε₁ often grazes zero, so the plasmon can be many eV wide, and another zero could have counted. Its energy hasn't been tested against measurement."], "values": {"unscreened_plasma_energy_of_free_electrons_eV": 2.88, "least_unscreened_plasma_energy_over_polarisations_eV": 2.48, "polarisation_of_plasmon_and_onset": "across c", "lowest_plasmon_eV": 14.58, "interband_onset_eV": null, "reflectance_percent": {"450 nm": 50, "550 nm": 46, "633 nm": 45, "650 nm": 45}, "permittivity_at_633_nm": {"ε1": 6.6, "ε2": 16}, "dip_in_reflectance": {"wavelength_nm": 700, "reflectance_percent": 44}, "interband_ε2": {"0.5 eV": 54, "0.75 eV": 35, "1 eV": 33, "1.25 eV": 22, "1.5 eV": 15, "2 eV": 16, "3 eV": 13, "5 eV": 7.8}, "colour_CIELAB": {"L*": 74, "a*": 1, "b*": -3, "C*": 3}, "sunlight_absorbed_by_an_opaque_piece_percent": 49, "daylight_through_a_10_nm_film_percent": 27, "width_of_hyperbolic_range_eV": 0.0, "absorption_of_a_small_sphere_in_water_um2_per_um3": {"400 to 700 nm": 14, "700 to 1350 nm": 6.7}, "mean_interband_ε2_from_800_to_2500_nm": 30}, "structure": {"cell": {"a": 4.149, "c": 10.834}, "sites": [["La", "2g", 0, 0.5, 0.2526], ["Mg", "1a", 0, 0, 0], ["Rh", "1c", 0.5, 0.5, 0.5], ["Rh", "1d", 0, 0, 0.5], ["Rh", "2g", 0, 0.5, 0.8541], ["As", "1b", 0.5, 0.5, 0], ["As", "2g", 0, 0.5, 0.63]], "relaxed_in": "r²SCAN", "starting_structure": "a calculated one from the Alexandria database"}, "ground_state": {"method": "r²SCAN", "program": "dft", "energy_above_hull_meV_per_atom": 41, "magnetic_order": "none"}, "notes_on_the_results": {"notes": ["The free electrons' plasma energy is 2.88 eV (3.1 across c and 2.5 along c). The plasmon is given for light polarised across c, where the crystal conducts best. That polarisation's ε₁ first rises through zero at 0.78 eV, but with an ε₂ of 28 that is too damped to count as a plasmon. The lowest zero that is sharp, or has little loss, is the plasmon at 14.58 eV.", "For light polarised across c, the ε₂ of the transitions between bands is already over 1 at 0.3 eV, the lowest energy that is looked at, so no onset is given. A clear window, in which it stays under 1 just above the plasmon, is looked for only where the plasmon lies under 5 eV.", "The absorption of a small sphere of it in water has no strong, clear peak between 0.5 and 5 eV, but rises to 54 μm² per μm³ by 5 eV. The sphere's plasmon needs ε₁ near −3.5 and a small ε₂.", "From 4.81 eV to 5.81 eV, ε₁ is negative for one polarisation and positive for another, and that is the widest of several such stretches. But to count as hyperbolic it has to be larger in size than ε₂ in both, and no such range is 0.05 eV wide. Within that stretch it comes nearest at 5.19 eV, where ε is 1.1 + 7.3i across c and −1.2 + 8.4i along c."]}, "run_times": {"this_property": ["r²SCAN single point with independent-particle optics (10 atoms, 324 k-points, 162-point k-mesh for the optics, 173 bands, k·p interpolation between the k-points): 1.8 min on 4 vCPUs (AMD EPYC)."]}}